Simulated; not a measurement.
{"formula": "TlPuO3(SeO3)", "space_group": "P1", "property": "orbital make-up of the electronic states", "method": {"name": "r²SCAN+U (U = 1 eV on Pu), with Löwdin's projections of the states", "program": "dft", "known_error": "We haven't tested it with a U on an f shell, and without a U another choice of orbitals often changes a share by 10 to 60% of itself, and typically moves a centre by 0.1 eV, or by 0.3 for an early metal's d and 0.7 for a metal's p."}, "notes": ["The DFT code projects the states on free atoms' orbitals, made orthogonal by Löwdin's method, and our own script averages over energy, so counts and shares are approximate.", "A shell's centre is the mean energy of the middle 80% of its filled states, over all its element's atoms, and its marks are the means around their 10% and 90% points. Its count includes its share of the bonds, so a formally empty shell has one too.", "What a shell has below the lowest energy that is counted, as in the 2s bands of N, O and F, is left out, so its count can be short.", "Energies are from the valence-band top, and states are counted down to −12 eV, or −17 for Tl 6s. A shell may have gaps between its marks, so its centre is a mean and needn't be a level. Weight in a distant band can pull a mark far out, and the centre too.", "The U lowers the filled states of the shell that it acts on and raises the empty ones, so these figures depend on its size.", "In reality the 5f states of Pu are much changed by spin–orbit coupling and by correlation, which are left out, so their figures are only a rough guide.", "The shares of the highest filled and the lowest empty state are means over any states that are degenerate with them. Those within 0.3 eV can differ, since a flatter band nearby can outweigh that state.", "The rest of the states lies in shells that aren't named, such as most elements' outer s, or in no orbital, as between the atoms. Most metals' empty p shells aren't projected on, so their neighbours' counts and shares take in part of that weight.", "The d shell of Pu is wide enough to take in part of the neighbours' states, so its weight in the filled states can be too high.", "These states are calculated without spin–orbit coupling, which would split Se 4p and Tl 6p.", "The remaining notes are on the crystal's structure and ground state.", "With spin–orbit coupling a gap in r²SCAN+U is usually too narrow, so it needn't be nearer the real one than the gap without.", "r²SCAN+U can choose the wrong magnetic order, or give one to a crystal that really has none."], "caution": "The crystal's structure or ground state is in some doubt; see the notes after the results.", "structure": {"cell": {"a": 5.223, "b": 5.947, "c": 6.344, "alpha": 121.62, "beta": 91.71, "gamma": 90.91}, "sites": [["Tl", "1a", 0, 0, 0], ["Pu", "1a", 0.5345, 0.6386, 0.3165], ["Se", "1a", 0.5441, 0.2441, 0.5611], ["O", "1a", 0.3305, 0.358, 0.0656], ["O", "1a", 0.3187, 0.6924, 0.5477], ["O", "1a", 0.3601, 1.0012, 0.3143], ["O", "1a", 0.738, 0.3576, 0.4223], ["O", "1a", 0.7371, 1.0253, 0.5921], ["O", "1a", 0.767, 0.5953, 0.1014]], "relaxed_in": "r²SCAN+U (U = 1 eV on Pu)", "starting_structure": "a calculated one from the Alexandria database"}, "values": {"filled_shells": {"Tl 6s": {"electrons_per_atom": 1.8, "centre_eV": -2.15, "lower_mark_eV": -4.7, "upper_mark_eV": -0.2}, "Tl 6p": {"electrons_per_atom": 0.4, "centre_eV": -2.59, "lower_mark_eV": -5.2, "upper_mark_eV": -0.5}, "Pu 6d": {"electrons_per_atom": 1.6, "centre_eV": -3.74, "lower_mark_eV": -5.5, "upper_mark_eV": -2.0}, "Pu 5f": {"electrons_per_atom": 4.8, "centre_eV": -2.03, "lower_mark_eV": -3.6, "upper_mark_eV": -0.6}, "Se 4p": {"electrons_per_atom": 2.1, "centre_eV": -4.79, "lower_mark_eV": -5.9, "upper_mark_eV": -1.4}, "O 2p": {"electrons_per_atom": 4.5, "centre_eV": -2.61, "lower_mark_eV": -5.2, "upper_mark_eV": -0.8}}, "shares_within_0.3_eV_of_the_valence_band_top_percent": {"O 2p": 50, "Tl 6s": 22, "Pu 5f": 14, "Se 4p": 3, "Tl 6p": 2, "Pu 6d": 1, "the rest": 7}, "shares_within_0.3_eV_of_the_conduction_band_bottom_percent": {"Pu 5f": 74, "O 2p": 20, "Pu 6d": 1, "Tl 6p": 1, "Se 4p": 1, "Tl 6s": 1, "the rest": 3}, "shares_of_the_highest_filled_state_percent": {"O 2p": 53, "Tl 6s": 23, "Pu 5f": 11, "Se 4p": 3, "Tl 6p": 2, "Pu 6d": 1, "the rest": 7}, "shares_of_the_lowest_empty_state_percent": {"Pu 5f": 65, "O 2p": 24, "Tl 6p": 2, "Pu 6d": 2, "Se 4p": 2, "Tl 6s": 1, "the rest": 5}}, "ground_state": {"method": "r²SCAN+U", "program": "dft", "energy_above_hull_meV_per_atom": 240, "magnetic_order": "antiferromagnetic"}, "notes_on_the_results": {"notes": ["The remaining notes are on the crystal's structure and ground state.", "The ground state's moments on plutonium are the spins alone, without the orbital moments that spin–orbit coupling brings. The real moments on plutonium, and their order, may be quite different, or they may vanish.", "The electrons with a U may settle in several states, and this is the lowest that a search found in this cell."]}, "run_times": {"this_property": ["r²SCAN+U single point with density of states (18 atoms, 75 k-points, 660-point k-mesh for the density of states, spin-polarised): 8.9 min on 16 vCPUs (Intel Xeon)."]}}